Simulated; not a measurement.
{"formula": "C5H5CdIN6O", "space_group": "P2_1/c", "property": "orbital make-up of the electronic states", "method": {"name": "r²SCAN+rVV10, with Löwdin's projections of the states", "program": "our DFT code", "known_error": "In our tests on 61 crystals, our DFT code and VASP agreed within 0.05 eV on a centre and 1 point on a share nine times in ten, but another choice of orbitals often changes a share by 10 to 60% of itself, and typically moves a centre by 0.1 eV, or by 0.3 for an early metal's d and 0.7 for a metal's p."}, "notes": ["Our DFT code projects the states on free atoms' orbitals, made orthogonal by Löwdin's method, and our own script averages over energy, so counts and shares are approximate.", "A shell's centre is the mean energy of the middle 80% of its filled states, over all its element's atoms, and its marks are the means around their 10% and 90% points. Its count includes its share of the bonds, so a formally empty shell has one too.", "What a shell has below the lowest energy that is counted, as in the 2s bands of N, O and F, is left out, so its count can be short.", "In our tests against measurement (in arXiv:1505.05245 and arXiv:2007.11150), r²SCAN put the d states of Zn and Cd 1.6 to 3.2 eV too high.", "Energies are from the valence-band top, and states are counted down to −12 eV, or −17 for Cd 4d. A shell may have gaps between its marks, so its centre is a mean and needn't be a level. Weight in a distant band can pull a mark far out, and the centre too.", "The shares of the highest filled and the lowest empty state are means over any states that are degenerate with them. Those within 0.3 eV can differ, since a flatter band nearby can outweigh that state.", "The rest of the states lies in shells that aren't named, such as most elements' outer s, or in no orbital, as between the atoms. Most metals' empty p shells aren't projected on, so their neighbours' counts and shares take in part of that weight.", "These states are calculated without spin–orbit coupling, which would split I 5p.", "The remaining notes are on the crystal's structure and ground state.", "The gap in r²SCAN+rVV10 is typically 20 to 30% too narrow, by our tests.", "With spin–orbit coupling a gap in r²SCAN+rVV10 is usually too narrow, so it needn't be nearer the real one than the gap without."], "caution": "The crystal's structure or ground state is in some doubt; see the notes after the results.", "structure": {"cell": {"a": 7.173, "b": 10.095, "c": 15.936, "beta": 112.76}, "sites": [["Cd", "4e", 0.2431, 0.0555, 0.1474], ["C", "4e", 0.0912, 0.745, 0.3234], ["C", "4e", 0.09, 0.1705, 0.8483], ["C", "4e", 0.1794, 0.659, 0.7878], ["C", "4e", 0.1835, 0.239, 0.3114], ["C", "4e", 0.1954, 0.689, 0.4133], ["O", "4e", 0.283, 0.2509, 0.0774], ["N", "4e", 0.0888, 0.618, 0.7023], ["N", "4e", 0.0931, 0.1973, 0.2262], ["N", "4e", 0.1098, 0.6046, 0.4518], ["N", "4e", 0.2578, 0.573, 0.5307], ["N", "4e", 0.3901, 0.709, 0.4664], ["N", "4e", 0.4253, 0.6349, 0.5395], ["H", "4e", 0.1613, 0.1394, 0.9185], ["H", "4e", 0.2982, 0.1696, 0.6141], ["H", "4e", 0.325, 0.6156, 0.8282], ["H", "4e", 0.3337, 0.2014, 0.3506], ["H", "4e", 0.4042, 0.2472, 0.0619], ["I", "4e", 0.3667, 0.5428, 0.2132]], "relaxed_in": "r²SCAN+rVV10", "starting_structure": "a measured one from the Crystallography Open Database"}, "values": {"filled_shells": {"Cd 4d": {"electrons_per_atom": 10.0, "centre_eV": -6.69, "lower_mark_eV": -7.2, "upper_mark_eV": -5.4}, "C 2p": {"electrons_per_atom": 2.4, "centre_eV": -5.44, "lower_mark_eV": -9.2, "upper_mark_eV": -1.4}, "O 2p": {"electrons_per_atom": 5.1, "centre_eV": -4.26, "lower_mark_eV": -7.9, "upper_mark_eV": -1.6}, "N 2p": {"electrons_per_atom": 3.3, "centre_eV": -4.22, "lower_mark_eV": -9.4, "upper_mark_eV": -1.4}, "H 1s": {"electrons_per_atom": 0.5, "centre_eV": -6.42, "lower_mark_eV": -8.6, "upper_mark_eV": -3.5}, "I 5p": {"electrons_per_atom": 5.6, "centre_eV": -0.29, "lower_mark_eV": -1.3, "upper_mark_eV": 0.0}}, "shares_within_0.3_eV_of_the_valence_band_top_percent": {"I 5p": 91, "C 2p": 3, "N 2p": 2, "O 2p": 2, "H 1s": 1, "the rest": 1}, "shares_within_0.3_eV_of_the_conduction_band_bottom_percent": {"N 2p": 57, "C 2p": 39, "I 5p": 1, "the rest": 4}, "shares_of_the_highest_filled_state_percent": {"I 5p": 94, "N 2p": 2, "C 2p": 1, "Cd 4d": 1, "the rest": 1}, "shares_of_the_lowest_empty_state_percent": {"N 2p": 56, "C 2p": 38, "I 5p": 1, "the rest": 4}}, "ground_state": {"method": "r²SCAN+rVV10", "program": "our DFT code", "energy_above_hull_meV_per_atom": 234, "magnetic_order": "none"}, "notes_on_the_results": {"notes": ["The remaining notes are on the crystal's structure and ground state.", "The ground state's band edges weren't searched for again with spin–orbit coupling, so its gap with that may be too wide."]}, "run_times": {"this_property": ["Our DFT code, r²SCAN+rVV10 single point with density of states (76 atoms, 36 k-points, 192-point k-mesh for the density of states): 6.2 min on 16 vCPUs (AMD EPYC)."]}}